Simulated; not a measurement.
{"formula": "AlSb", "space_group": "P6_3mc", "property": "doping limits", "method": {"name": "r²SCAN+rVV10 supercells of the charged native defects, at one k-point, corrected for their size, and set against HSE06's band edges", "program": "VASP 6.6.1, with our DFT code for the band edges and the permittivity, and pydefect 0.10.1 for the correction", "known_error": "Where two crystals' limits differed by 0.75 eV or more, the one with the lower value had reached the higher measured carrier density in 26 of 26 p-type pairs, mostly against three oxides, and 36 of 47 n-type ones, and in wide gaps the limits can be too hopeful by 0.7 eV or more."}, "notes": ["The limits are from vacancies of Al and Sb; interstitial Al and Sb; the antisites Sb on Al and Al on Sb. Net charges are in brackets, with any spin. With its electrons paired, each is taken at its usual charges, or, if it has none, at growing charges of both signs, up to one that is too great for it, and beyond 4 only as far as its ions' full charges lead. Unpaired electrons are tried where one of those states has a level for them. A listed state needn't be the defect's stable one anywhere in the gap, and at a high charge may include carriers that the host traps beside it. The supercell has 48 atoms, and its images lie 11.2 Å apart. There, at one mean-value k-point, away from Γ, VASP relaxed 41 defect structures with PBEsol, and then, with r²SCAN+rVV10, each defect's best at each charge that it held. A relaxation stops, often at its first step in the second functional, once it is predicted to gain under 4 meV more in the first or 8 meV in the second, and that gain is counted. One that runs out of steps may have up to 50 meV left. The size correction (after Kumagai and Oba) uses a static permittivity of 11.1 to 11.7 by axis.", "A limit is the Fermi level at which the first of these native defects costs nothing, and says nothing of whether a dopant dissolves or is shallow.", "The remaining notes are on the crystal's structure and ground state.", "The gap in r²SCAN+rVV10 is typically 20 to 30% too narrow, by our tests.", "With spin–orbit coupling a gap in r²SCAN+rVV10 is usually too narrow, so it needn't be nearer the real one than the gap without."], "caution": "Some of these results are doubtful; see the notes after them.", "structure": {"cell": {"a": 4.339, "c": 7.156}, "sites": [["Al", "2b", "1/3", "2/3", 0], ["Sb", "2b", "1/3", "2/3", 0.3736]], "relaxed_in": "r²SCAN+rVV10", "starting_structure": "a calculated one from the Materials Project"}, "values": {"host_band_gap_eV": 1.64, "p_type_limit_above_valence_band_eV": -0.72, "n_type_limit_below_conduction_band_eV": -0.02, "growth_for_these_limits": "the best for each doping"}, "ground_state": {"method": "r²SCAN+rVV10", "program": "our DFT code", "energy_above_hull_meV_per_atom": 7, "magnetic_order": "none"}, "notes_on_the_results": {"notes": ["Aligned by the mean electrostatic potential, HSE06's valence-band top lies 0.20 eV below r²SCAN+rVV10's, and its conduction-band bottom 0.05 eV above r²SCAN+rVV10's, whose gap is 1.39 eV with the supercell's settings. These values leave out spin–orbit coupling, which narrows the ground state's gap by 0.22 eV. The chemical potentials are bounded by the crystal's competing phases, calculated in our DFT code with r²SCAN+rVV10 at 0 K. Any lower form of its own formula is ignored.", "p-type limit: −0.72 eV, counted from the valence-band top into the gap, and so inside the band. Only with the Fermi level there would Sb on Al (2+) cost nothing. This is in the growth that favours p-type doping most, with chemical potentials, counted from the elements at 0 K, of 0.00 eV for Al and −0.46 eV for Sb, in equilibrium with elemental Al.", "In that growth, with the Fermi level at the valence-band top, the formation energies, in the order in which the donors would pin it, are 1.44 eV for Sb on Al (2+), 1.55 eV for interstitial Al (2+, spin 1/2), 2.56 eV for interstitial Al (3+), 3.04 eV for interstitial Sb (3+), 3.37 eV for the Sb vacancy (3+), 3.13 eV for interstitial Sb (2+, spin 1/2), 3.20 eV for the Sb vacancy (2+, spin 1/2), 1.74 eV for Sb on Al (+, spin 1/2), 2.91 eV for the Sb vacancy (+) and 3.06 eV for interstitial Sb (+). Where a defect costs more at a greater charge, by these energies it never takes that charge with the Fermi level in the gap. Sb on Al (2+) has 4 Sb at 2.84 Å, where Al had 4 Sb at 2.67 Å.", "n-type limit: −0.02 eV, counted from the conduction-band bottom into the gap, and so inside the band. Only with the Fermi level there would the Al vacancy (3−) cost nothing. By HSE06's edges that is too near the edge to tell whether n-type doping is hindered. This is in the same growth.", "In that growth, with the Fermi level at the conduction-band bottom, the formation energies, in the order in which the acceptors would pin it, are 0.06 eV for the Al vacancy (3−), 0.39 eV for Al on Sb (2−), 0.66 eV for the Al vacancy (2−, spin 1/2), 1.09 eV for the Sb vacancy (3−), 1.70 eV for the Sb vacancy (4−, spin 1/2), 1.78 eV for the Sb vacancy (2−, spin 1/2), 3.24 eV for interstitial Sb (3−), 1.18 eV for Al on Sb (−, spin 1/2), 3.39 eV for interstitial Sb (2−, spin 1/2), 2.37 eV for the Sb vacancy (−) and 2.61 eV for interstitial Sb (−). Where a defect costs more at a greater charge, by these energies it never takes that charge with the Fermi level in the gap. Around the Al vacancy (3−), its 4 nearest Sb (at first 2.67 Å away) move about 0.25 Å inwards.", "A hole or an electron in a wide orbital that is made of a band's own states is taken to move with that band's edge from r²SCAN to HSE06. The formation energies above include that change, which is 0.05 eV for the Sb vacancy (4−, spin 1/2). Far inside a band, a charge state that wasn't calculated can form first. So may one that the defect doesn't hold at the band's edge. Such a limit can therefore be too hopeful, by up to about 1 eV.", "The remaining notes are on the crystal's structure and ground state.", "The crystal lies 7 meV per atom above another structure of this formula, a measured one (COD 9008832) in space group F-43m."]}, "run_times": {"this_property": ["Our DFT code, r²SCAN single point, 2 runs (4 atoms): 5 s (108 k-points) and 6 s (486 k-points) on 4 vCPUs (AMD EPYC).", "Our DFT code, r²SCAN single point with band energies, 3 runs (4 atoms): from 5 s (108 k-points, bands at 23 k-points) to 9 s (196 k-points, bands at 4 k-points) on 4 vCPUs, summing to 22 s.", "Our DFT code, HSE06 single point with band energies (4 atoms, 144 k-points, bands at 1 k-point): 10 s on 16 vCPUs (AMD EPYC).", "Our DFT code, r²SCAN DFPT Γ-point phonons, permittivity and Born charges with their ground state (4 atoms, 245 k-points, 600-point k-mesh for the density and further k-points of its own for the field's response): 1.9 min on 4 vCPUs (Intel Xeon).", "pydefect, finite-size charge corrections, 62 runs: 1 to 3 s each on 4 vCPUs, summing to 2.5 min.", "Its runs, timed or not, include those on the perfect crystal, and any on an element, but not those behind its hull of competing phases."]}}